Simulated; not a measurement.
{"formula": "Pd3InBi2", "space_group": "Cmcm", "property": "Bader charges", "method": {"name": "r²SCAN, with Bader's analysis of the density", "program": "our DFT code", "known_error": "In our tests on over 100 crystals, our DFT code's and VASP's mean charges of an element differed by 0.01 e in the median, and by about 0.3 e at most, in perchlorates, where our DFT code's match a calculation with all the electrons."}, "notes": ["A Bader charge is not an oxidation state: in a salt it's usually smaller, and in an alloy it also counts how the atoms share the space.", "Our own script averages the atoms' charges, and gives any maximum of the density on a bond between two like atoms of a non-metal or metalloid to those atoms.", "Electrons between the atoms, as in an electride, count as an atom's unless the density has a maximum there.", "The values leave out spin–orbit coupling."], "structure": {"cell": {"a": 12.686, "b": 7.251, "c": 5.666}, "sites": [["Pd", "4a", 0, 0, 0], ["Pd", "8e", 0.3394, 0, 0], ["In", "4c", 0, 0.3365, 0.25], ["Bi", "8g", 0.1656, 0.8336, 0.25]], "relaxed_in": "r²SCAN", "starting_structure": "a calculated one from the Alexandria database"}, "values": {"mean_charges_e": {"Pd": -0.49, "In": 0.66, "Bi": 0.41}, "mean_basin_volumes_Å3": {"Pd": 20.0, "In": 20.0, "Bi": 25.1}}, "ground_state": {"method": "r²SCAN", "program": "our DFT code", "energy_above_hull_meV_per_atom": 36, "magnetic_order": "none"}, "run_times": {"this_property": ["Our DFT code, r²SCAN single point with Bader charges (12 atoms, 360 k-points): 26 s on 16 vCPUs (Intel Xeon)."]}}